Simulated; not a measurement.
{"formula": "Na2Be2Si3O9", "space_group": "Pnma", "property": "elastic stiffness", "method": {"name": "r²SCAN, from the stresses under strains of about 1% with the atoms relaxed, at 0 K", "program": "dft", "known_error": "In our tests of r²SCAN on semiconductors and insulators without moments, the bulk modulus was typically 6% from the measured one (167 crystals), and the shear modulus 4%, mostly too high (57)."}, "notes": ["The constants are the independent ones, in Voigt's notation, with x along a and y in the plane of a and b.", "The first three moduli are a polycrystal's, as Hill's means of Reuss's and Voigt's bounds, and they give the sound speeds and the Debye temperature. The hydrostatic bulk modulus is a single crystal's, in the limit of zero pressure. The minimum conductivity is Cahill's estimate of what vibrations alone would carry in the same solid fully disordered, at high temperature, and isn't the crystal's.", "An elastically stable crystal can still have unstable vibrations.", "The remaining notes are on the crystal's structure and ground state.", "The gap in r²SCAN is typically 20 to 30% too narrow, by our tests."], "structure": {"cell": {"a": 11.758, "b": 9.42, "c": 6.812}, "sites": [["Na", "8d", 0.1509, 0.0306, 0.1536], ["Be", "8d", 0.0697, 0.0591, 0.5945], ["Si", "4c", 0.0037, 0.25, 0.9007], ["Si", "4c", 0.2541, 0.25, 0.4741], ["Si", "4c", 0.4375, 0.25, 0.1701], ["O", "4c", 0.0261, 0.25, 0.1416], ["O", "4c", 0.3066, 0.25, 0.2488], ["O", "4c", 0.3639, 0.25, 0.6232], ["O", "8d", 0.0406, 0.6092, 0.545], ["O", "8d", 0.0534, 0.1034, 0.8184], ["O", "8d", 0.1875, 0.1031, 0.498]], "relaxed_in": "r²SCAN", "starting_structure": "a calculated one from the Materials Project"}, "values": {"bulk_modulus_GPa": 74.3, "shear_modulus_GPa": 48.8, "young_modulus_GPa": 120, "poisson_ratio": 0.23, "elastically_stable": true, "elastic_constants_GPa": {"C11": 149, "C12": 39.2, "C13": 25.2, "C22": 183, "C23": 51.3, "C33": 120, "C44": 49.1, "C55": 66.1, "C66": 28.4}, "density_g_per_cm3": 2.57, "hydrostatic_bulk_modulus_GPa": 72.6, "bulk_modulus_bounds_GPa": [72.6, 76.0], "shear_modulus_bounds_GPa": [46.4, 51.2], "universal_anisotropy_index": 0.56, "bulk_over_shear_modulus": 1.52, "young_moduli_along_x_y_z_GPa": [139, 156, 105], "linear_compressibilities_along_x_y_z_per_TPa": [4.98, 2.67, 6.12], "longitudinal_sound_speed_km_per_s": 7.36, "transverse_sound_speed_km_per_s": 4.36, "mean_sound_speed_km_per_s": 4.82, "debye_temperature_K": 631, "minimum_lattice_thermal_conductivity_W_per_m_K": 1.7}, "ground_state": {"method": "r²SCAN", "program": "dft", "energy_above_hull_meV_per_atom": 5, "magnetic_order": "none"}, "run_times": {"this_property": ["r²SCAN relaxation in a fixed cell for the elastic constants, 7 runs (64 atoms, 45 k-points): from 36 s (4 steps) to 62 s (6 steps) on 16 vCPUs (Intel Xeon), summing to 5.8 min."]}}